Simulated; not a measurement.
{"reaction": "NbF5 + H2O → NbF4(OH) + HF", "what": "Exchange of F in niobium pentafluoride with H2O, in the gas", "ligands": {"OH": "hydroxo"}, "about": "Each species is calculated as one uncharged molecule in vacuum, in its lowest form found, whatever its form in a real solid, liquid or vapour. Molecules are chosen to fill series, and some have never been made.", "series": ["Exchange of X in NbX5 with H2O, in the gas", "Exchange of F in NbF5 with a co-reactant, in the gas"], "method": {"program": "The DFT code, in Gaussian basis sets, with all electrons and scalar relativity (X2C).", "structures": "Shapes, conformers and spins were searched with the learned potential OrbMol-v2. The lowest few of each spin were then relaxed in PBE0-D3(BJ), which also gave the harmonic vibrations. That used x2c-TZVPPall on C and H, and the energies' basis on other atoms.", "energies": "Single points on those structures, each with a search for lower electronic states, in x2c-TZVPPall (quadruple zeta from K on) with added diffuse functions, and with no counterpoise correction. Open shells are unrestricted, and so is a singlet where that lowers it. Each species has the spin that is lowest in ωB97M-V, which is the main method. ωB97M(2) is a double hybrid.", "CCSD(T)": "On restricted Hartree–Fock orbitals, in x2c-TZVPPall, plus MP2's change on going to x2c-QZVPPall with added diffuse functions. Hf to Hg instead have cc-pwCVTZ-PP and cc-pwCVQZ-PP, with core potentials. The valence is correlated, with any shells just under it, and the rest is frozen. It isn't extrapolated to a complete basis.", "thermal_terms": "An ideal gas at 1 bar, of rigid rotors with PBE0-D3(BJ)'s unscaled harmonic vibrations. The entropy of modes under about 100 cm⁻¹ is damped by Grimme's formula. Only one conformer counts, so entropies and free energies of floppy molecules are rough. All the methods share these terms, and the spin–orbit shift.", "charges_and_bond_orders": "Intrinsic charges and spin populations come from the DFT code's own form of intrinsic atomic orbitals, and bond orders are Wiberg–Mayer indices in similar orbitals.", "spin_orbit_coupling": "Its shift is that of self-consistent two-component PBE0, in a triple-zeta basis with spin–orbit core potentials on heavy atoms. A light degenerate radical has its first-order lowering instead, and a free F, Cl or Br atom has its hydride's shift plus that lowering (an atom's from the DFT code's built-in PBE atom)."}, "check_against_measurements": "This reaction counts as unchecked, as the check had too few cases like it. On 30 measured exchange enthalpies (nearly all the mean, per ligand, of replacing all of a centre's halides, methyls or hydrides with HF or water), ωB97M-V is off by a mean of 5 kJ/mol (11%), and passes the marks that were set beforehand.", "check_of_the_search": "Of 139 random reactions that were searched again, with 2.5 times the effort and other random starts, 0 of 263 species and 2 of 32 saddles came out over 4 kJ/mol lower. The largest fall in a barrier was 41 kJ/mol (13%). The reaction enthalpies moved by a mean of 0.1 kJ/mol (0.04%). That leaves out 1 whose repeat hadn't ended.", "products_less_reactants": {"enthalpy_at_298_K_kJ_per_mol": {"ωB97M-V": 26.2, "PBE0-D3(BJ)": 24.8, "r²SCAN-D4": 29.6, "ωB97M(2)": 25.6, "CCSD(T)": 20.7}, "agreement": "The 5 values agree on its sign. They span 9 kJ/mol, or 34% of ωB97M-V's.", "its_parts_kJ_per_mol": {"ωB97M-V electronic energy": 29.2, "spin–orbit shift": 0.0, "PBE0-D3(BJ) zero-point energy": -3.3, "heating to 298 K": 0.3}, "PBE0-D3(BJ)_entropy_at_298_K_J_per_mol_K": 8, "ωB97M-V_Gibbs_energy_at_1_bar_kJ_per_mol": {"298 K": 24, "500 K": 22, "700 K": 19}, "D3(BJ)_dispersion's_part_of_PBE0's_value_kJ_per_mol": -1.5}, "barrier": {"path": "One step, in the reactant's spin, in which one molecule of the co-reactant binds to the centre, and passes a hydrogen to the leaving ligand's donor atom. No other mechanism was searched, and one may be faster. Any complex of the two reactants isn't calculated here. Where a Lewis acid meets a base such as NH3 or H2O, the barrier from their complex can be higher by 100 kJ/mol or more.", "search": "It's the lowest found in 16 tries with the learned potential OrbMol-v2, refined in PBE0-D3(BJ). It was followed downhill to both sides in PBE0-D3(BJ) too.", "check_against_measurements": "This kind of step is unchecked, as the check had no such case. A check on 9 measured activation energies (of β-hydride elimination from alkyls of B, Al and Ga, and of the decay of SiH4, Si2H6 and GeH4) missed its marks, as only 5 gave a saddle in PBE0. With ωB97M-V added for such saddles, 9 of the same cases give one, and ωB97M-V is off by a mean of 10 kJ/mol (6.3%), and most on Si2H6, whose saddle lies under its products. Its changes between like molecules are 83% off, and too few are clear for a verdict.", "notes": ["In enthalpy the saddle lies below the separate products, so parting those takes more than this barrier."], "from_the_separate_reactants_to_the_saddle_without_tunnelling": {"enthalpy_at_298_K_kJ_per_mol": {"ωB97M-V": 9.0, "PBE0-D3(BJ)": 9.1, "r²SCAN-D4": 0.6, "ωB97M(2)": 9.8, "CCSD(T)": 6.6}, "agreement": "The 5 values leave its sign open, as at least one is within 4 kJ/mol of zero. They span 9 kJ/mol, or 101% of ωB97M-V's.", "its_parts_kJ_per_mol": {"ωB97M-V electronic energy": 13.9, "spin–orbit shift": 0.0, "PBE0-D3(BJ) zero-point energy": 1.4, "heating to 298 K": -6.2}, "PBE0-D3(BJ)_entropy_at_298_K_J_per_mol_K": -143, "ωB97M-V_Gibbs_energy_at_1_bar_kJ_per_mol": {"298 K": 52, "500 K": 81, "700 K": 110}, "D3(BJ)_dispersion's_part_of_PBE0's_value_kJ_per_mol": -6.1}, "saddle_in_PBE0-D3(BJ)": {"imaginary_wavenumber_cm⁻¹": 492, "breaking": [{"bond": "O–H", "length_Å": 1.296, "order": 0.35}, {"bond": "Nb–F", "length_Å": 2.202, "order": 0.27}], "forming": [{"bond": "F–H", "length_Å": 1.084, "order": 0.43}, {"bond": "Nb–O", "length_Å": 2.052, "order": 0.6}], "moving_hydrogen's_intrinsic_charge_e": 0.44, "centre's_intrinsic_charge_e": 2.17, "atoms_Å": "Nb 0.000 0.000 0.000; F -0.339 1.300 1.272; F 0.522 -0.944 -1.526; F 0.253 -1.398 1.151; F 2.118 0.355 0.490; F -1.762 -0.092 -0.486; O 0.916 1.549 -0.985; H 1.887 1.119 -0.242; H 1.104 1.378 -1.912"}}, "rates": {"method": "Transition-state theory for this one path, with no tunnelling or recrossing, for a free precursor molecule in 100 Pa of the co-reactant. It's capped where the step or its reverse would outrun the collisions of hard spheres 5 Å across. Where the two bind by over about 90 kJ/mol, most of the precursor can be held as their complex, and reacts more slowly than this. It's the forward rate alone, in the high-pressure limit, so a small molecule at a reactor's pressure can be far slower, and a surface far faster. The rates aren't checked against measurements, and an error of 10 kJ/mol changes one 8-fold at 300 °C. The methods share their entropies, whose error can be tenfold too, and isn't in the spread.", "200 °C": {"log10_of_the_rate_per_s": {"ωB97M-V": 1.5, "PBE0-D3(BJ)": 1.5, "r²SCAN-D4": 2.4, "ωB97M(2)": 1.4, "CCSD(T)": 1.8}, "spread_across_methods_in_powers_of_ten": 1.0, "in_ωB97M-V": {"set_by": "the saddle", "ΔH_kJ_per_mol": 9, "log10_of_the_prefactor_of_exp(−ΔH/RT)_per_s": 2.4}}, "300 °C": {"log10_of_the_rate_per_s": {"ωB97M-V": 1.7, "PBE0-D3(BJ)": 1.7, "r²SCAN-D4": 2.5, "ωB97M(2)": 1.7, "CCSD(T)": 2.0}, "spread_across_methods_in_powers_of_ten": 0.8, "in_ωB97M-V": {"set_by": "the saddle", "ΔH_kJ_per_mol": 9, "log10_of_the_prefactor_of_exp(−ΔH/RT)_per_s": 2.6}}, "400 °C": {"log10_of_the_rate_per_s": {"ωB97M-V": 1.9, "PBE0-D3(BJ)": 1.9, "r²SCAN-D4": 2.6, "ωB97M(2)": 1.9, "CCSD(T)": 2.1}, "spread_across_methods_in_powers_of_ten": 0.7, "in_ωB97M-V": {"set_by": "the saddle", "ΔH_kJ_per_mol": 9, "log10_of_the_prefactor_of_exp(−ΔH/RT)_per_s": 2.7}}}, "species": [{"species": "NbF5", "name": "niobium pentafluoride", "formula": "F5Nb", "spin": "singlet", "starts_relaxed": {"by the learned potential": 16, "by DFT, until clearly higher": 3}, "in_PBE0-D3(BJ)": {"bonds_to_the_centre": [{"ligand": "F", "count": 2, "distances_Å": {"Nb–F": 1.863}, "bond_order": 0.81, "relaxed_force_constant_N_per_m": 434, "ligand's_intrinsic_charge_e": -0.47}, {"ligand": "F", "count": 3, "distances_Å": {"Nb–F": 1.83}, "bond_order": 0.88, "relaxed_force_constant_N_per_m": 471, "ligand's_intrinsic_charge_e": -0.42}], "angles_degrees": {"F–Nb–F": [90, 120, 180]}, "centre's_charge_e": {"intrinsic": 2.21, "Bader": 3.12}, "dipole_moment_D": 0.01, "highest_filled_level_eV": -12.27, "orbital_gap_eV": 8.92, "zero_point_energy_kJ_per_mol": 29.9, "entropy_at_298_K_J_per_mol_K": 344, "strongest_harmonic_infrared_bands_[cm⁻¹,km/mol]": [[220, 48], [253, 23], [704, 383], [741, 467]], "atoms_Å": "Nb 0.000 0.000 0.000; F -0.650 0.677 1.609; F 0.649 -0.676 -1.610; F -0.356 -1.701 0.572; F 1.631 0.759 0.338; F -1.276 0.943 -0.912"}}, {"species": "H2O", "name": "water", "formula": "H2O", "smiles": "O", "spin": "singlet"}, {"species": "NbF4(OH)", "name": "tetrafluoro(hydroxo)niobium", "formula": "HF4NbO", "spin": "singlet", "starts_relaxed": {"by the learned potential": 24, "by DFT, until clearly higher": 4}, "in_PBE0-D3(BJ)": {"bonds_to_the_centre": [{"ligand": "F", "count": 2, "distances_Å": {"Nb–F": 1.842}, "bond_order": 0.84, "relaxed_force_constant_N_per_m": 448, "ligand's_intrinsic_charge_e": -0.45}, {"ligand": "F", "count": 1, "distances_Å": {"Nb–F": 1.878}, "bond_order": 0.77, "relaxed_force_constant_N_per_m": 396, "ligand's_intrinsic_charge_e": -0.49}, {"ligand": "F", "count": 1, "distances_Å": {"Nb–F": 1.863}, "bond_order": 0.81, "relaxed_force_constant_N_per_m": 427, "ligand's_intrinsic_charge_e": -0.46}, {"ligand": "OH", "count": 1, "distances_Å": {"Nb–O": 1.862}, "bond_order": 1.06, "relaxed_force_constant_N_per_m": 388, "ligand's_intrinsic_charge_e": -0.3}], "angles_degrees": {"F–Nb–F": [89, 91, 123, 179], "F–Nb–O": [90, 91, 118, 119]}, "centre's_charge_e": {"intrinsic": 2.14, "Bader": 3.08}, "dipole_moment_D": 2.08, "highest_filled_level_eV": -11.14, "orbital_gap_eV": 8.0, "zero_point_energy_kJ_per_mol": 58.4, "entropy_at_298_K_J_per_mol_K": 367, "strongest_harmonic_infrared_bands_[cm⁻¹,km/mol]": [[584, 146], [695, 374], [725, 313], [768, 121], [3884, 228]], "atoms_Å": "Nb 0.000 0.000 0.000; F -1.319 -0.916 -0.902; F 1.274 -0.729 -1.171; F 0.558 1.686 -0.487; F -1.270 0.734 1.149; O 0.846 -0.843 1.428; H 1.626 -1.396 1.327"}}, {"species": "HF", "name": "hydrogen fluoride", "formula": "HF", "smiles": "F", "spin": "singlet"}], "run_times": ["search over shapes, conformers and spins, with the learned potential OrbMol-v2, 4 runs (2 to 7 atoms): 10 to 23 s each on 4 vCPUs (AMD EPYC).", "PBE0-D3(BJ) relaxations and vibrations, in the DFT code, 4 runs (2 to 7 atoms): 4 to 265 s each on 4 vCPUs (AMD EPYC).", "single points in four functionals, with PBE0's charges and bond orders, in the DFT code, 5 runs (2 to 9 atoms): 9 to 50 s each on 4 vCPUs (AMD EPYC).", "PBE0 single points without and with spin–orbit coupling, in the DFT code, 5 runs (2 to 9 atoms): 3 to 8 s each on 4 vCPUs (AMD EPYC).", "CCSD(T) in a triple-zeta basis, and MP2 in a quadruple-zeta one, in the DFT code, 2 runs (6 to 7 atoms): 43 to 44 s each on 8 vCPUs (AMD EPYC).", "CCSD(T) in a triple-zeta basis, and MP2 in a quadruple-zeta one, in the DFT code, 2 runs (2 to 3 atoms): 3 s each on 4 vCPUs (AMD EPYC).", "search for the saddle point, with the learned potential OrbMol-v2 (9 atoms): 57 s on 4 vCPUs (Intel Xeon).", "PBE0-D3(BJ) saddle search and vibrations, in the DFT code (9 atoms): 423 s on 4 vCPUs (AMD EPYC).", "CCSD(T) in a triple-zeta basis, and MP2 in a quadruple-zeta one, in the DFT code (9 atoms): 68 s on 16 vCPUs (AMD EPYC)."]}